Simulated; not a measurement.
{"formula": "Tl2ScSbTe4", "space_group": "P2/m", "property": "effective masses", "method": {"name": "r²SCAN+rVV10 without spin–orbit coupling or phonons, as the bare bands' conductivity masses, averaged over each edge's carriers at 300 K", "program": "The DFT code and BoltzTraP2 26.3.1", "known_error": "In our tests on two lead chalcogenides, of whose gaps spin–orbit coupling takes much, masses without it were about four times the measured ones or more."}, "notes": ["A carrier's mass is the harmonic mean over directions.", "The distance to the next band is the least at one k-point, among the states within 0.1 eV of the edge.", "Coordinates of k are in the reciprocal axes of the conventional cell.", "The remaining notes are on the crystal's structure and ground state.", "Without spin–orbit coupling, a narrow gap in r²SCAN+rVV10 of a compound of Sb, Te, Hg or Tl can be too wide as well as too narrow.", "With spin–orbit coupling a gap in r²SCAN+rVV10 is usually too narrow, so it needn't be nearer the real one than the gap without."], "caution": "Some of these results are doubtful; see the notes after them.", "structure": {"cell": {"a": 7.55, "b": 4.325, "c": 8.307, "beta": 107.36}, "sites": [["Tl", "1a", 0, 0, 0], ["Tl", "1e", 0.5, 0.5, 0], ["Sc", "1f", 0, 0.5, 0.5], ["Sb", "1g", 0.5, 0, 0.5], ["Te", "2m", 0.2272, 0, 0.7069], ["Te", "2n", 0.2516, 0.5, 0.2875]], "relaxed_in": "r²SCAN+rVV10", "starting_structure": "a calculated one from the Alexandria database"}, "values": {"electron_mass_mₑ": 0.3, "electron_masses_by_direction_mₑ": {"at 8° from [101]": 0.18, "along b": 0.31, "at 14° from [10−1]": 0.9}, "electron_density_of_states_mass_mₑ": 0.38, "effective_density_of_conduction_states_at_300_K_per_cm3": 5.9e+18, "conduction_bottom_at": "zone-boundary point k = (0.5, 0.5, −0.5)", "distance_to_the_next_conduction_band_eV": 0.1, "hole_mass_mₑ": 0.27, "hole_masses_by_direction_mₑ": {"at 10° from the normal to the ab plane": 0.18, "along b": 0.33, "at 10° from a": 0.37}, "hole_density_of_states_mass_mₑ": 0.27, "effective_density_of_valence_states_at_300_K_per_cm3": 3.5e+18, "valence_top_at": "zone-boundary point k = (0, 0, 0.5)", "distance_to_the_next_valence_band_eV": 1.1}, "ground_state": {"method": "r²SCAN+rVV10", "program": "dft", "energy_above_hull_meV_per_atom": 2, "magnetic_order": "none"}, "notes_on_the_results": {"notes": ["Spin–orbit coupling, which is left out, takes much of HSE06's gap, so the real masses may be far from these, and even several times lighter.", "With spin–orbit coupling HSE06 leaves little or no gap, so the real crystal may be a semimetal without these band edges."]}, "run_times": {"this_property": ["r²SCAN+rVV10 single point with band energies, 6 runs (8 atoms, 96 k-points): from 8 s to 20 s (both of those: bands at 320 k-points) on 16 vCPUs, summing to 91 s.", "BoltzTraP2, band interpolation and Boltzmann transport (8 atoms, 4 bands, 681 irreducible k-points): 23 s on 4 vCPUs (AMD EPYC).", "Together these used 26 vCPU-minutes."]}}